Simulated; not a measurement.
{"step": "CH3I* → CH3* + I*", "face": "Mo₃Si(110)", "about": "Part of a network of reactions for the thermal atomic layer deposition of Mo3Si on itself. The slab was cut from the crystal at rev-vdW-DF2's lattice (a = 4.891 Å), and is 6.7 Å thick, with its lowest 44% of atoms held and Si outermost. In rev-vdW-DF2 it had the lowest surface energy of 15 endings of 5 low-index faces that aren't polar, each in its smallest cell, at chemical potentials midway between those of the film's equilibria with its two neighbouring solids. In rev-vdW-DF2's tests of this slab with Cl, CO and an adatom, a finer k-mesh than the energies' moved an energy of adsorption by up to 0.008 eV (0.5%), a wider cell (where the site was the same) by 0.005 eV (0.3%), and more held layers by 0.05 eV (3.1%), where the percentages are of those energies' mean size.", "method": "Plane-wave PAW DFT in our DFT code. rev-vdW-DF2 made the structures and vibrations, from starts that learned potentials proposed, and r²SCAN+rVV10, optB88-vdW and RPBE are single points on those structures. optB88-vdW is close kin to rev-vdW-DF2, so their agreement shows little, and RPBE has no dispersion, so it binds large fragments too weakly. A star marks what is adsorbed. Each fragment is alone in its cell on a clean face, where a film that grows is crowded and rough. Energies are electronic, with no zero-point energy unless they say so. The slab is Mo48Si24, with its lowest 32 atoms held, in a cell of 1.35 nm² by 25 Å, with a dipole correction. Its k-mesh is 2×2 shifted for structures and 3×3 shifted for energies, which are extrapolated from a Gaussian smearing of 0.2 eV. Each energy had a search for lower electronic states. rev-vdW-DF2's also tested for a magnet, and the other methods have spin only where it found one. Wavenumbers are with the slab held still, so by the reduced mass the stretch of a bond to one of its atoms is too low, by up to about half where that atom is much the lighter. Reactants and products are each at their lowest found, and apart, from runs that aren't among those timed here. Free molecules and solids were relaxed in rev-vdW-DF2 too, in cells and meshes of their own, and each method has one cutoff for them and the slab. Atoms count as bonded within 1.22 times the sum of their covalent radii plus 0.1 Å, and hollows of different stacking aren't told apart.", "search": "The learned potential PET-MAD began 18 scans and 40 guesses with the bonds half made, and refined the lowest, which it also tried at 24 other places. Another learned potential climbed from 32 copies of the lowest tops. DFT tried 3 of the lowest paths, and a lower one may exist. Moves between sites and conformers are taken to be faster than the step. One calculator jumped between all these structures, which is the likely cause of any warning on its trajectory's energy.", "known_errors": ["Against 15 barriers of small molecules on Ru, Rh, Ir and NiAl, derived from measurements (three are those of functionals that match molecular beams, one of them RPBE), the mean absolute error was 0.41 eV (46% of the mean size) in rev-vdW-DF2, 0.50 (55%) in r²SCAN+rVV10, 0.35 (39%) in optB88-vdW and 0.16 (18%) in RPBE. On average rev-vdW-DF2 put the 7 from the gas 0.56 eV (77%) too low, the 5 splittings on the surface 0.29 eV (31%) too low and the 3 recombinations 0.28 eV (22%) too high. In rev-vdW-DF2, 29 differences between them of over 0.2 eV (0.87 on average) were 58% off, and 86% had the right sign. So rev-vdW-DF2 missed our pass mark (0.2 eV and 25%, with differences under 50% off and 85% right in sign). RPBE met it. Trends between faces are barely tested. No measured case had a halogen, a precursor or a large ligand, or was on Mo or a silicide.", "A random 162 steps were searched again on PET-MAD alone, about three times as hard and from another seed. In rev-vdW-DF2 its top was over 0.1 eV lower (about 14% of a typical barrier) in 24, and that much higher in 11. Only 10 of the lower ones were converged saddles that lead to the products, and those were at most 0.5 eV lower.", "As a test of the program alone, VASP made r²SCAN+rVV10 single points on the same structures for 1099 steps of smaller fragments without spin. Its barriers differed from our DFT code's by a mean 0.004 eV (0.6% of their mean size), and by at most 0.03."], "outcome": "The top is a saddle that was converged on DFT's forces, with a negative curvature along its mode. DFT relaxations from its two sides gave the structures before and after it. Those could stop at 0.05 eV/Å, so either may be a shelf and no true minimum.", "top_above_the_reactants_eV": {"rev-vdW-DF2": 0.74, "r²SCAN+rVV10": 0.85, "optB88-vdW": 0.71, "RPBE": 0.88, "range": "0.17 eV, 21% of their mean size (0.14 eV without RPBE)"}, "top_above_the_free_molecule_eV": {"rev-vdW-DF2": -0.04, "r²SCAN+rVV10": 0.04, "optB88-vdW": -0.07, "RPBE": 0.74, "range": "0.81 eV, 364% of their mean size (0.11 eV without RPBE)", "signs": "differ"}, "reaction_energy_eV": {"rev-vdW-DF2": -1.15, "r²SCAN+rVV10": -1.2, "optB88-vdW": -1.17, "RPBE": -1.11, "range": "0.09 eV, 8% of their mean size (0.05 eV without RPBE)", "signs": "agree"}, "rates": {"about": "By transition-state theory, at kT/h over the highest in free energy of the top and the two sides, with no tunnelling, diffusion or count of equivalent paths. Where two fragments meet, a constant is per site, and is to be multiplied by both coverages. The adsorbate's atoms vibrate harmonically on a rigid slab, with imaginary modes and those under 50 cm⁻¹ raised to that, which understates the entropy of what is loosely bound.", "°C": [200, 300, 400], "forward": {"rev-vdW-DF2_zero_point_change_to_the_top_eV": -0.04, "rev-vdW-DF2_prefactor_over_the_top_at_300_°C_per_s": "2.9e+12", "log10_rate_constant_per_s": {"rev-vdW-DF2": [5.1, 6.4, 7.3], "r²SCAN+rVV10": [3.9, 5.4, 6.5], "optB88-vdW": [5.3, 6.6, 7.5], "RPBE": [3.5, 5.1, 6.2], "range": [1.8, 1.5, 1.3], "range_without_RPBE": [1.4, 1.2, 1.0]}}, "backward": {"rev-vdW-DF2_zero_point_change_to_the_top_eV": -0.02, "rev-vdW-DF2_prefactor_over_the_top_at_300_°C_per_s": "1.9e+12", "log10_rate_constant_per_s": {"rev-vdW-DF2": [-7.7, -4.2, -1.7], "r²SCAN+rVV10": [-9.4, -5.6, -2.9], "optB88-vdW": [-7.7, -4.2, -1.7], "RPBE": [-8.8, -5.1, -2.5], "range": [1.7, 1.4, 1.2], "range_without_RPBE": [1.7, 1.4, 1.2]}}, "from_the_gas": {"about": "Of an ideal gas that is trapped at every collision, and then either leaves or takes this step, on 15 sites a nm².", "collisions_per_site_and_s_at_10_Pa": [6800.0, 6200.0, 5700.0], "log10_chance_per_collision": {"rev-vdW-DF2": [-2.7, -2.6, -2.5], "r²SCAN+rVV10": [-3.5, -3.3, -3.1], "optB88-vdW": [-2.3, -2.3, -2.2], "RPBE": [-11.0, -9.4, -8.3], "range": [8.7, 7.1, 6.1], "range_without_RPBE": [1.2, 1.0, 0.9]}}}, "in_rev-vdW-DF2": {"apart": {"CH3I*": "I to 1 Mo", "CH3*": "C to 1 Si", "I*": "I to 1 Mo and 1 Si"}, "along_the_path": {"before": {"eV_against_the_top_on_the_structures_mesh": -0.69, "parting_C1–I5_Å": 2.17, "bonded": "I to 1 Mo"}, "top": {"eV_against_the_top_on_the_structures_mesh": 0.0, "parting_C1–I5_Å": 2.63, "bonded": "I to 1 Mo"}, "after": {"eV_against_the_top_on_the_structures_mesh": -1.77, "parting_C1–I5_Å": 3.81, "bonded": "C to 1 Si; I to 1 Mo"}}, "at_the_top": {"bonds_to_the_slab_Å": {"I5–Mo(s)": [2.92]}, "own_bonds_Å": {"C1–H2": 1.08, "C1–H3": 1.09, "C1–H4": 1.08, "C1–I5": 2.63}, "bader_charge_e": -0.18, "bader_charges_e": {"C1": -0.2, "H2": 0.08, "H3": 0.07, "H4": 0.08, "I5": -0.21}, "work_function_eV": {"clean": 4.7, "with_it": 4.62}, "d_band_centre_of_the_bonded_atoms_when_clean_eV": -0.28, "largest_move_of_a_slab_atom_Å": 0.16, "wavenumbers_cm-1": "432i 33 54 87 108 165 183 722 779 835 1316 1350 3015 3186 3235", "structure_Å": "C1 0.00 0.00 2.19; H2 -0.67 0.68 1.68; H3 -0.29 -0.41 3.16; H4 0.86 -0.41 1.68; I5 1.51 2.13 2.48; Mo(s) 1.59 2.25 -0.44"}}, "notes": ["No barrier was sought between the gas and its adsorbed state."], "run_times": ["a search for a fragment's poses with the learned potential PET-MAD (77 atoms): 315 s on 16 vCPUs (AMD EPYC).", "a search for a step's saddles with the learned potential PET-MAD (77 atoms): 986 s on 16 vCPUs (AMD EPYC).", "rev-vdW-DF2 search for a saddle and its ends in our DFT code, with the learned potential PET-MAD choosing the steps (77 atoms): 1,069 s on 16 vCPUs (AMD EPYC).", "rev-vdW-DF2 relaxation of a slab in our DFT code (72 atoms): 31 s on 16 vCPUs (AMD EPYC).", "rev-vdW-DF2 single point on a slab in our DFT code, with a search for lower electronic states, 3 runs (72 to 77 atoms): 15 to 474 s each on 16 vCPUs (AMD EPYC).", "r²SCAN+rVV10 single point on a slab in our DFT code, with a search for lower electronic states, 2 runs (72 to 77 atoms): 108 to 287 s each on 16 vCPUs (AMD EPYC).", "optB88-vdW single point on a slab in our DFT code, with a search for lower electronic states, 2 runs (72 to 77 atoms): 43 to 77 s each on 16 vCPUs (AMD EPYC).", "RPBE single point on a slab in our DFT code, with a search for lower electronic states, 2 runs (72 to 77 atoms): 35 to 61 s each on 16 vCPUs (AMD EPYC).", "searches for saddles and their ends with a learned potential, and not DFT (77 atoms): 35 s on one shared H100.", "rev-vdW-DF2 force constants of an adsorbate by finite differences in our DFT code (77 atoms): 584 s on 16 vCPUs (AMD EPYC)."]}